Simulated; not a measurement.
{"formula": "CsLiCeO3", "space_group": "Cmcm", "property": "band gap", "method": {"name": "HSE06, without phonons or spin–orbit coupling, but for the values that name the coupling", "program": "dft", "known_error": "In our three tests on gaps that end in an empty f level, HSE06 without spin–orbit coupling lay 0 to 1.1 eV above the measured optical gap."}, "notes": ["The change that spin–orbit coupling makes to the gap is from HSE06 made self-consistent with it.", "Coordinates of k are in the reciprocal axes of the conventional cell."], "structure": {"cell": {"a": 3.591, "b": 13.016, "c": 9.01}, "sites": [["Cs", "4c", 0, 0.2653, 0.25], ["Li", "4c", 0, 0.5425, 0.25], ["Ce", "4a", 0, 0, 0], ["O", "4c", 0, 0.9705, 0.25], ["O", "8f", 0, 0.4001, 0.5534]], "relaxed_in": "r²SCAN", "starting_structure": "a calculated one from the Alexandria database"}, "values": {"band_gap_eV": 4.21, "gap_type": "indirect, but nearly direct", "valence_top_at": "zone-boundary point k = (0.5, 0.5, 0)", "conduction_bottom_at": "zone-boundary point k = (0, 1, 0)", "least_direct_gap_eV": 4.23, "least_direct_gap_at": "zone-boundary point k = (0.5, 0.5, 0)", "band_gap_with_spin_orbit_eV": 4.04, "gap_type_with_spin_orbit": "direct", "conduction_bottom_with_spin_orbit_at": "zone-boundary point k = (0.5, 0.5, 0)", "least_direct_gap_with_spin_orbit_eV": 4.04}, "ground_state": {"method": "r²SCAN", "program": "dft", "energy_above_hull_meV_per_atom": 0, "band_gap_eV": 2.54, "magnetic_order": "none"}, "run_times": {"this_property": ["HSE06 single point with band energies, 2 runs (12 atoms, bands at 4 k-points): 55 s (24 k-points) and 90 s (60 k-points) on 16 vCPUs (AMD EPYC).", "r²SCAN+SOC single point with band energies (12 atoms, 48 k-points, with a search for the band edges over many further k-points): 11 s on 16 vCPUs (AMD EPYC).", "HSE06+SOC single point (12 atoms, 24 k-points): 3.6 min on 16 vCPUs (AMD EPYC).", "Together these used 1.7 vCPU-hours."]}}